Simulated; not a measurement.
{"series": "Selective deposition: each inhibitor on Si(110), with one H on each top Si atom", "what_changes": "the inhibitor", "about": "These values are gathered from the members' own records, and the series may have further members that aren't given here. A pair of members is compared in the methods that have both. The methods disagree on it if two put it in opposite orders, each by more than any stated margin, and it's otherwise too close to tell if one is within that margin. Signs are counted likewise. A percentage is null where the mean size is within the margin. Agreement between methods doesn't show that they're right.", "quantities": [{"quantity": "the whole molecule's adsorption energy, in eV", "methods_and_checks": ["Plane-wave PAW DFT on slabs in the DFT code. Learned potentials proposed the structures, r²SCAN+rVV10 converged them, and any other method is a single point on those. Energies have no zero-point terms. The fastest of the searched reactions is taken for each member, by transition-state theory at 250 °C and 10 Pa, so its sort can change along the series. No rate can exceed the gas's collisions with a site. A star marks what is bound to the surface, and an amorphous face is one small patch, whose sites may not be typical. A product can fall back until its by-product leaves, or until a further step uses it up, which is assumed to take a second. An H atom that splits off an arriving molecule on a metal is assumed not to return. This method's transition states missed our check against measurements: r²SCAN+rVV10 put 18 of 19, mostly of small molecules on silicon and metals, lower against the gas than experiments do, and was off by 0.38 eV on average (76% of their mean size, or 3.7 decades in a rate at 250 °C), and rev-vdW-DF2 by 0.30 eV (59%). A second check judged r²SCAN+rVV10's mean errors by pass marks that we fixed beforehand. Its measurements are mostly of small molecules, and its desorptions mostly of weakly bound ones, near 200 K. The 55 free-energy barriers to desorption from metals were 22% off, mostly too high, which passes, but is no better than guessing one value for all (rev-vdW-DF2 was 30% off, mostly too low, and misses). Without Au and Ag r²SCAN+rVV10's error is 32%, which would miss. The 31 on bare oxides and graphite were 18% off, which passes (rev-vdW-DF2 was 29% off, and misses). The 20 prefactors of desorption were 1.5 decades off, mostly too high, which only just passes, but is no better than guessing one value for all. The 16 free-energy barriers to a first reaction on metals were 26% off, mostly too low, which misses (rev-vdW-DF2 was 26% off, mostly too low, and misses). The 14 free-energy barriers to a layer's decomposition on metals were 51% off, mostly too high, which misses, and is no better than guessing one value for all (rev-vdW-DF2 was 50% off, and misses). The worst was four times too high, in a perfect layer that left its fragments no free site, and 3 more layers gave no value. The 10 chances that a precursor reacts at a collision were 4.2 decades off, too high in 8, which misses, and is no better than guessing one value for all (rev-vdW-DF2 was 4.0 decades off, too high in 8, and misses). About half of those references are our estimates from the dose that saturates a face, whereas the calculation is for its best site. The 12 chances that H₂ or CH₄ reacts at a collision with a metal were 1.6 decades off, too high in 12, which passes (rev-vdW-DF2 was 1.0 decades off, too high in 10, and passes). The 43 full layers' densities were 27% off, which misses. On metals the outcome was right for 42 of 43 molecules that react on heating, and 18 of 27 that leave whole, which misses. Another 5 of its slowest cases hadn't ended. No rate was checked for a precursor of Mo, Ru or Hf, on a native oxide, or for any precursor on a layer. These are calculated steps on ideal slabs, and no forecast of whether or where a film grows, even where the methods agree. A rule that we built on such steps called 22 of 50 published cases of selective deposition rightly (44%), where always saying “no selectivity” gets 25."], "members": [{"member": "BuSH [butanethiol]", "r²SCAN+rVV10": -0.38, "rev-vdW-DF2": -0.39, "optB88-vdW": -0.52, "HSE06-D3(BJ)": -0.47, "ωB97M-V": -0.47}, {"member": "SiMe₃(NMe₂) [(dimethylamino)trimethylsilane]", "r²SCAN+rVV10": -0.42, "rev-vdW-DF2": -0.44, "optB88-vdW": -0.6, "HSE06-D3(BJ)": -0.53, "ωB97M-V": -0.53}, {"member": "aniline", "r²SCAN+rVV10": -0.49, "rev-vdW-DF2": -0.48, "optB88-vdW": -0.61, "HSE06-D3(BJ)": -0.57, "ωB97M-V": -0.58}], "agreement": {"margin": 0.03, "all methods": {"on_each_member's_sign": {"agree": 3, "disagree": 0}, "on_each_pair's_order": {"agree": 2, "disagree": 0, "too_close_to_tell": 1}}, "rev-vdW-DF2 against r²SCAN+rVV10": {"on_each_member's_sign": {"agree": 3, "disagree": 0}, "on_each_pair's_order": {"agree": 3, "disagree": 0}, "mean_difference": -0.00667, "mean_absolute_difference_as_percent_of_the_mean_size": 3.1, "mean_absolute_difference_in_changes_between_members_as_percent_of_their_mean_size": 27.3}, "optB88-vdW against r²SCAN+rVV10": {"on_each_member's_sign": {"agree": 3, "disagree": 0}, "on_each_pair's_order": {"agree": 2, "disagree": 0, "too_close_to_tell": 1}, "mean_difference": -0.147, "mean_absolute_difference_as_percent_of_the_mean_size": 34.1, "mean_absolute_difference_in_changes_between_members_as_percent_of_their_mean_size": 54.5}, "HSE06-D3(BJ) against r²SCAN+rVV10": {"on_each_member's_sign": {"agree": 3, "disagree": 0}, "on_each_pair's_order": {"agree": 3, "disagree": 0}, "mean_difference": -0.0933, "mean_absolute_difference_as_percent_of_the_mean_size": 21.7, "mean_absolute_difference_in_changes_between_members_as_percent_of_their_mean_size": 27.3}, "ωB97M-V against r²SCAN+rVV10": {"on_each_member's_sign": {"agree": 3, "disagree": 0}, "on_each_pair's_order": {"agree": 3, "disagree": 0}, "mean_difference": -0.0967, "mean_absolute_difference_as_percent_of_the_mean_size": 22.5, "mean_absolute_difference_in_changes_between_members_as_percent_of_their_mean_size": 18.2}}}, {"quantity": "the energy of the fastest reaction's top, from the reactants, in eV", "methods_and_checks": ["Plane-wave PAW DFT on slabs in the DFT code. Learned potentials proposed the structures, r²SCAN+rVV10 converged them, and any other method is a single point on those. Energies have no zero-point terms. The fastest of the searched reactions is taken for each member, by transition-state theory at 250 °C and 10 Pa, so its sort can change along the series. No rate can exceed the gas's collisions with a site. A star marks what is bound to the surface, and an amorphous face is one small patch, whose sites may not be typical. A product can fall back until its by-product leaves, or until a further step uses it up, which is assumed to take a second. An H atom that splits off an arriving molecule on a metal is assumed not to return. This method's transition states missed our check against measurements: r²SCAN+rVV10 put 18 of 19, mostly of small molecules on silicon and metals, lower against the gas than experiments do, and was off by 0.38 eV on average (76% of their mean size, or 3.7 decades in a rate at 250 °C), and rev-vdW-DF2 by 0.30 eV (59%). A second check judged r²SCAN+rVV10's mean errors by pass marks that we fixed beforehand. Its measurements are mostly of small molecules, and its desorptions mostly of weakly bound ones, near 200 K. The 55 free-energy barriers to desorption from metals were 22% off, mostly too high, which passes, but is no better than guessing one value for all (rev-vdW-DF2 was 30% off, mostly too low, and misses). Without Au and Ag r²SCAN+rVV10's error is 32%, which would miss. The 31 on bare oxides and graphite were 18% off, which passes (rev-vdW-DF2 was 29% off, and misses). The 20 prefactors of desorption were 1.5 decades off, mostly too high, which only just passes, but is no better than guessing one value for all. The 16 free-energy barriers to a first reaction on metals were 26% off, mostly too low, which misses (rev-vdW-DF2 was 26% off, mostly too low, and misses). The 14 free-energy barriers to a layer's decomposition on metals were 51% off, mostly too high, which misses, and is no better than guessing one value for all (rev-vdW-DF2 was 50% off, and misses). The worst was four times too high, in a perfect layer that left its fragments no free site, and 3 more layers gave no value. The 10 chances that a precursor reacts at a collision were 4.2 decades off, too high in 8, which misses, and is no better than guessing one value for all (rev-vdW-DF2 was 4.0 decades off, too high in 8, and misses). About half of those references are our estimates from the dose that saturates a face, whereas the calculation is for its best site. The 12 chances that H₂ or CH₄ reacts at a collision with a metal were 1.6 decades off, too high in 12, which passes (rev-vdW-DF2 was 1.0 decades off, too high in 10, and passes). The 43 full layers' densities were 27% off, which misses. On metals the outcome was right for 42 of 43 molecules that react on heating, and 18 of 27 that leave whole, which misses. Another 5 of its slowest cases hadn't ended. No rate was checked for a precursor of Mo, Ru or Hf, on a native oxide, or for any precursor on a layer. These are calculated steps on ideal slabs, and no forecast of whether or where a film grows, even where the methods agree. A rule that we built on such steps called 22 of 50 published cases of selective deposition rightly (44%), where always saying “no selectivity” gets 25."], "members": [{"member": "BuSH [butanethiol]", "note": "Si–H* + BuSH → Si–SBu* + H₂.", "r²SCAN+rVV10": 1.4, "rev-vdW-DF2": 1.31, "optB88-vdW": 1.28, "HSE06-D3(BJ)": 1.35, "ωB97M-V": 1.68}, {"member": "SiMe₃(NMe₂) [(dimethylamino)trimethylsilane]", "note": "Si–H* + SiMe₃(NMe₂) → Si–SiMe₃* + HNMe₂. A stretch of its way has no located saddle, and a higher one may lie there. One of its bonds parts where no saddle was located, so its saddle is that of another stage.", "r²SCAN+rVV10": 1.21, "rev-vdW-DF2": 1.13, "optB88-vdW": 1.05, "HSE06-D3(BJ)": 1.04, "ωB97M-V": 1.24}, {"member": "aniline", "note": "aniline → NHPh* + H*, by N–H scission, opening one of the face's Si–Si bonds.", "r²SCAN+rVV10": 1.1, "rev-vdW-DF2": 1.03, "optB88-vdW": 0.94, "HSE06-D3(BJ)": 1.01, "ωB97M-V": 1.12}], "agreement": {"margin": 0.03, "all methods": {"on_each_member's_sign": {"agree": 3, "disagree": 0}, "on_each_pair's_order": {"agree": 2, "disagree": 0, "too_close_to_tell": 1}}, "rev-vdW-DF2 against r²SCAN+rVV10": {"on_each_member's_sign": {"agree": 3, "disagree": 0}, "on_each_pair's_order": {"agree": 3, "disagree": 0}, "mean_difference": -0.08, "mean_absolute_difference_as_percent_of_the_mean_size": 6.5, "mean_absolute_difference_in_changes_between_members_as_percent_of_their_mean_size": 6.7}, "optB88-vdW against r²SCAN+rVV10": {"on_each_member's_sign": {"agree": 3, "disagree": 0}, "on_each_pair's_order": {"agree": 3, "disagree": 0}, "mean_difference": -0.147, "mean_absolute_difference_as_percent_of_the_mean_size": 11.9, "mean_absolute_difference_in_changes_between_members_as_percent_of_their_mean_size": 13.3}, "HSE06-D3(BJ) against r²SCAN+rVV10": {"on_each_member's_sign": {"agree": 3, "disagree": 0}, "on_each_pair's_order": {"agree": 2, "disagree": 0, "too_close_to_tell": 1}, "mean_difference": -0.103, "mean_absolute_difference_as_percent_of_the_mean_size": 8.4, "mean_absolute_difference_in_changes_between_members_as_percent_of_their_mean_size": 40.0}, "ωB97M-V against r²SCAN+rVV10": {"on_each_member's_sign": {"agree": 3, "disagree": 0}, "on_each_pair's_order": {"agree": 3, "disagree": 0}, "mean_difference": 0.11, "mean_absolute_difference_as_percent_of_the_mean_size": 8.9, "mean_absolute_difference_in_changes_between_members_as_percent_of_their_mean_size": 86.7}}}, {"quantity": "the fastest reaction's barrier from the bound molecule, in eV", "methods_and_checks": ["Plane-wave PAW DFT on slabs in the DFT code. Learned potentials proposed the structures, r²SCAN+rVV10 converged them, and any other method is a single point on those. Energies have no zero-point terms. The fastest of the searched reactions is taken for each member, by transition-state theory at 250 °C and 10 Pa, so its sort can change along the series. No rate can exceed the gas's collisions with a site. A star marks what is bound to the surface, and an amorphous face is one small patch, whose sites may not be typical. A product can fall back until its by-product leaves, or until a further step uses it up, which is assumed to take a second. An H atom that splits off an arriving molecule on a metal is assumed not to return. This method's transition states missed our check against measurements: r²SCAN+rVV10 put 18 of 19, mostly of small molecules on silicon and metals, lower against the gas than experiments do, and was off by 0.38 eV on average (76% of their mean size, or 3.7 decades in a rate at 250 °C), and rev-vdW-DF2 by 0.30 eV (59%). A second check judged r²SCAN+rVV10's mean errors by pass marks that we fixed beforehand. Its measurements are mostly of small molecules, and its desorptions mostly of weakly bound ones, near 200 K. The 55 free-energy barriers to desorption from metals were 22% off, mostly too high, which passes, but is no better than guessing one value for all (rev-vdW-DF2 was 30% off, mostly too low, and misses). Without Au and Ag r²SCAN+rVV10's error is 32%, which would miss. The 31 on bare oxides and graphite were 18% off, which passes (rev-vdW-DF2 was 29% off, and misses). The 20 prefactors of desorption were 1.5 decades off, mostly too high, which only just passes, but is no better than guessing one value for all. The 16 free-energy barriers to a first reaction on metals were 26% off, mostly too low, which misses (rev-vdW-DF2 was 26% off, mostly too low, and misses). The 14 free-energy barriers to a layer's decomposition on metals were 51% off, mostly too high, which misses, and is no better than guessing one value for all (rev-vdW-DF2 was 50% off, and misses). The worst was four times too high, in a perfect layer that left its fragments no free site, and 3 more layers gave no value. The 10 chances that a precursor reacts at a collision were 4.2 decades off, too high in 8, which misses, and is no better than guessing one value for all (rev-vdW-DF2 was 4.0 decades off, too high in 8, and misses). About half of those references are our estimates from the dose that saturates a face, whereas the calculation is for its best site. The 12 chances that H₂ or CH₄ reacts at a collision with a metal were 1.6 decades off, too high in 12, which passes (rev-vdW-DF2 was 1.0 decades off, too high in 10, and passes). The 43 full layers' densities were 27% off, which misses. On metals the outcome was right for 42 of 43 molecules that react on heating, and 18 of 27 that leave whole, which misses. Another 5 of its slowest cases hadn't ended. No rate was checked for a precursor of Mo, Ru or Hf, on a native oxide, or for any precursor on a layer. These are calculated steps on ideal slabs, and no forecast of whether or where a film grows, even where the methods agree. A rule that we built on such steps called 22 of 50 published cases of selective deposition rightly (44%), where always saying “no selectivity” gets 25."], "members": [{"member": "BuSH [butanethiol]", "note": "Si–H* + BuSH → Si–SBu* + H₂.", "r²SCAN+rVV10": 1.78, "rev-vdW-DF2": 1.7, "optB88-vdW": 1.8, "HSE06-D3(BJ)": 1.82, "ωB97M-V": 2.15}, {"member": "SiMe₃(NMe₂) [(dimethylamino)trimethylsilane]", "note": "Si–H* + SiMe₃(NMe₂) → Si–SiMe₃* + HNMe₂. A stretch of its way has no located saddle, and a higher one may lie there. One of its bonds parts where no saddle was located, so its saddle is that of another stage.", "r²SCAN+rVV10": 1.63, "rev-vdW-DF2": 1.57, "optB88-vdW": 1.65, "HSE06-D3(BJ)": 1.56, "ωB97M-V": 1.76}, {"member": "aniline", "note": "aniline → NHPh* + H*, by N–H scission, opening one of the face's Si–Si bonds.", "r²SCAN+rVV10": 1.58, "rev-vdW-DF2": 1.51, "optB88-vdW": 1.55, "HSE06-D3(BJ)": 1.59, "ωB97M-V": 1.7}], "agreement": {"margin": 0.03, "all methods": {"on_each_member's_sign": {"agree": 3, "disagree": 0}, "on_each_pair's_order": {"agree": 2, "disagree": 0, "too_close_to_tell": 1}}, "rev-vdW-DF2 against r²SCAN+rVV10": {"on_each_member's_sign": {"agree": 3, "disagree": 0}, "on_each_pair's_order": {"agree": 3, "disagree": 0}, "mean_difference": -0.07, "mean_absolute_difference_as_percent_of_the_mean_size": 4.2, "mean_absolute_difference_in_changes_between_members_as_percent_of_their_mean_size": 10.0}, "optB88-vdW against r²SCAN+rVV10": {"on_each_member's_sign": {"agree": 3, "disagree": 0}, "on_each_pair's_order": {"agree": 3, "disagree": 0}, "mean_difference": 0.00333, "mean_absolute_difference_as_percent_of_the_mean_size": 1.4, "mean_absolute_difference_in_changes_between_members_as_percent_of_their_mean_size": 25.0}, "HSE06-D3(BJ) against r²SCAN+rVV10": {"on_each_member's_sign": {"agree": 3, "disagree": 0}, "on_each_pair's_order": {"agree": 2, "disagree": 0, "too_close_to_tell": 1}, "mean_difference": -0.00667, "mean_absolute_difference_as_percent_of_the_mean_size": 2.4, "mean_absolute_difference_in_changes_between_members_as_percent_of_their_mean_size": 55.0}, "ωB97M-V against r²SCAN+rVV10": {"on_each_member's_sign": {"agree": 3, "disagree": 0}, "on_each_pair's_order": {"agree": 3, "disagree": 0}, "mean_difference": 0.207, "mean_absolute_difference_as_percent_of_the_mean_size": 12.4, "mean_absolute_difference_in_changes_between_members_as_percent_of_their_mean_size": 125.0}}}, {"quantity": "the fastest reaction's effective free-energy barrier G at 250 °C and 10 Pa, in eV, such that its rate for a site is (kT/h) exp(−G/kT)", "methods_and_checks": ["Plane-wave PAW DFT on slabs in the DFT code. Learned potentials proposed the structures, r²SCAN+rVV10 converged them, and any other method is a single point on those. Energies have no zero-point terms. The fastest of the searched reactions is taken for each member, by transition-state theory at 250 °C and 10 Pa, so its sort can change along the series. No rate can exceed the gas's collisions with a site. A star marks what is bound to the surface, and an amorphous face is one small patch, whose sites may not be typical. A product can fall back until its by-product leaves, or until a further step uses it up, which is assumed to take a second. An H atom that splits off an arriving molecule on a metal is assumed not to return. This method's transition states missed our check against measurements: r²SCAN+rVV10 put 18 of 19, mostly of small molecules on silicon and metals, lower against the gas than experiments do, and was off by 0.38 eV on average (76% of their mean size, or 3.7 decades in a rate at 250 °C), and rev-vdW-DF2 by 0.30 eV (59%). A second check judged r²SCAN+rVV10's mean errors by pass marks that we fixed beforehand. Its measurements are mostly of small molecules, and its desorptions mostly of weakly bound ones, near 200 K. The 55 free-energy barriers to desorption from metals were 22% off, mostly too high, which passes, but is no better than guessing one value for all (rev-vdW-DF2 was 30% off, mostly too low, and misses). Without Au and Ag r²SCAN+rVV10's error is 32%, which would miss. The 31 on bare oxides and graphite were 18% off, which passes (rev-vdW-DF2 was 29% off, and misses). The 20 prefactors of desorption were 1.5 decades off, mostly too high, which only just passes, but is no better than guessing one value for all. The 16 free-energy barriers to a first reaction on metals were 26% off, mostly too low, which misses (rev-vdW-DF2 was 26% off, mostly too low, and misses). The 14 free-energy barriers to a layer's decomposition on metals were 51% off, mostly too high, which misses, and is no better than guessing one value for all (rev-vdW-DF2 was 50% off, and misses). The worst was four times too high, in a perfect layer that left its fragments no free site, and 3 more layers gave no value. The 10 chances that a precursor reacts at a collision were 4.2 decades off, too high in 8, which misses, and is no better than guessing one value for all (rev-vdW-DF2 was 4.0 decades off, too high in 8, and misses). About half of those references are our estimates from the dose that saturates a face, whereas the calculation is for its best site. The 12 chances that H₂ or CH₄ reacts at a collision with a metal were 1.6 decades off, too high in 12, which passes (rev-vdW-DF2 was 1.0 decades off, too high in 10, and passes). The 43 full layers' densities were 27% off, which misses. On metals the outcome was right for 42 of 43 molecules that react on heating, and 18 of 27 that leave whole, which misses. Another 5 of its slowest cases hadn't ended. No rate was checked for a precursor of Mo, Ru or Hf, on a native oxide, or for any precursor on a layer. These are calculated steps on ideal slabs, and no forecast of whether or where a film grows, even where the methods agree. A rule that we built on such steps called 22 of 50 published cases of selective deposition rightly (44%), where always saying “no selectivity” gets 25."], "members": [{"member": "BuSH [butanethiol]", "note": "Si–H* + BuSH → Si–SBu* + H₂. In r²SCAN+rVV10 that rate is 10^-13.9 s⁻¹.", "r²SCAN+rVV10": 2.79, "rev-vdW-DF2": 2.71, "optB88-vdW": 2.67, "HSE06-D3(BJ)": 2.74, "ωB97M-V": 3.08}, {"member": "SiMe₃(NMe₂) [(dimethylamino)trimethylsilane]", "note": "Si–H* + SiMe₃(NMe₂) → Si–SiMe₃* + HNMe₂. A stretch of its way has no located saddle, and a higher one may lie there. One of its bonds parts where no saddle was located, so its saddle is that of another stage. In r²SCAN+rVV10 that rate is 10^-16.5 s⁻¹.", "r²SCAN+rVV10": 3.07, "rev-vdW-DF2": 2.99, "optB88-vdW": 2.91, "HSE06-D3(BJ)": 2.9, "ωB97M-V": 3.1}, {"member": "aniline", "note": "aniline → NHPh* + H*, by N–H scission, opening one of the face's Si–Si bonds. No value is given, since a reaction is crossed far faster than any lasts, so that the rate would rest on what happens next."}], "agreement": {"margin": 0.05, "all methods": {"on_each_member's_sign": {"agree": 2, "disagree": 0}, "on_each_pair's_order": {"agree": 0, "disagree": 0, "too_close_to_tell": 1}}, "rev-vdW-DF2 against r²SCAN+rVV10": {"on_each_member's_sign": {"agree": 2, "disagree": 0}, "on_each_pair's_order": {"agree": 1, "disagree": 0}, "mean_difference": -0.08, "mean_absolute_difference_as_percent_of_the_mean_size": 2.7, "mean_absolute_difference_in_changes_between_members_as_percent_of_their_mean_size": 0.0}, "optB88-vdW against r²SCAN+rVV10": {"on_each_member's_sign": {"agree": 2, "disagree": 0}, "on_each_pair's_order": {"agree": 1, "disagree": 0}, "mean_difference": -0.14, "mean_absolute_difference_as_percent_of_the_mean_size": 4.8, "mean_absolute_difference_in_changes_between_members_as_percent_of_their_mean_size": 14.3}, "HSE06-D3(BJ) against r²SCAN+rVV10": {"on_each_member's_sign": {"agree": 2, "disagree": 0}, "on_each_pair's_order": {"agree": 1, "disagree": 0}, "mean_difference": -0.11, "mean_absolute_difference_as_percent_of_the_mean_size": 3.8, "mean_absolute_difference_in_changes_between_members_as_percent_of_their_mean_size": 42.9}, "ωB97M-V against r²SCAN+rVV10": {"on_each_member's_sign": {"agree": 2, "disagree": 0}, "on_each_pair's_order": {"agree": 0, "disagree": 0, "too_close_to_tell": 1}, "mean_difference": 0.16, "mean_absolute_difference_as_percent_of_the_mean_size": 5.5, "mean_absolute_difference_in_changes_between_members_as_percent_of_their_mean_size": 92.9}}}]}